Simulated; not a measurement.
{"formula": "Na4CdH6", "space_group": "Cc", "property": "relaxed structure and formation energy", "method": {"name": "r²SCAN", "program": "dft", "known_error": "On compounds other than oxides and halides in our tests, it missed measured formation enthalpies by 0.06 eV per atom and volumes by 1.6% on average. Its competing phases and elements may have used any of our builds. Put on one zero, their energies agreed within 0.13 meV per atom in nine of ten, but about one magnetic run in fifty ended in another state."}, "notes": ["The hull is built from a list of measured and predicted phases of these elements, in the same method. Most of those were relaxed by a learned potential and then loosely by DFT, which in a few left the potential's cell as it was.", "The formation energy leaves out zero-point energy, which matters with so much hydrogen.", "A label such as Na1 counts that element's sites, in the structure's order.", "The formation energy is relative to bcc Na, hcp Cd and H₂ molecules.", "Our list of phases has no other structure of this formula, so none was compared.", "The gap in r²SCAN is typically 20 to 30% too narrow, by our tests."], "values": {"formation_energy_eV_per_atom": -0.168, "energy_above_hull_meV_per_atom": 43, "cohesive_energy_eV_per_atom": 1.93, "band_gap_eV": 4.46, "gap_is_direct": false, "least_direct_gap_eV": 4.58, "density_g_per_cm3": 1.96, "volume_Å3_per_atom": 16.21, "magnetic_order": "none", "dimensions_of_bonding": 3, "is_polar": true, "nearest_neighbours_Å": {"Cd–H": 1.79, "Na–H": 2.21}, "neighbours": {"Na1 and Na4": "4 H at 2.22 to 2.44 Å [NaH₄, with angles of 83 to 135°]", "Na2": "4 H at 2.23 to 2.31 Å [NaH₄, with angles of 94 to 124°]", "Na3": "5 H at 2.21 to 2.62 Å", "Cd": "4 H at 1.79 to 1.85 Å [CdH₄ tetrahedron, angles 104 to 116°]", "H1": "4 Na at 2.21 to 2.25 Å", "H2, H4 and H6": "1 Cd at 1.79 to 1.85 Å and 2 Na at 2.27 to 2.45 Å", "H3": "1 Cd at 1.83 Å and 3 Na (1 at 2.27, 1 at 2.44 and 1 at 2.62 Å)", "H5": "4 Na (1 at 2.23, 2 at 2.25 and 1 at 2.31 Å)"}, "shortest_distances_of_other_pairs_Å": {"Na–Cd": 3.09, "Na–Na": 3.43}, "lowest_mixture_of_other_formulas": [{"formula": "NaH", "space_group": "Fm-3m", "share_of_atoms": 0.694, "formation_energy_eV_per_atom": -0.288, "structure_is_from": "the Materials Project"}, {"formula": "H2", "share_of_atoms": 0.198}, {"formula": "Na2Cd11", "space_group": "Pm-3", "share_of_atoms": 0.107, "formation_energy_eV_per_atom": -0.098, "structure_is_from": "the Materials Project"}], "energy_above_that_mixture_meV_per_atom": 43}, "structure": {"cell": {"a": 11.107, "b": 6.164, "c": 11.318, "beta": 113.04}, "sites": [["Na", "4a", 0, 0.1167, 0], ["Na", "4a", 0.0401, 0.375, 0.2988], ["Na", "4a", 0.2167, 0.3005, 0.6282], ["Na", "4a", 0.3385, 0.1199, 0.9729], ["Cd", "4a", 0.2841, 0.2344, 0.2352], ["H", "4a", 0.0241, 0.2348, 0.4734], ["H", "4a", 0.201, 0.0012, 0.764], ["H", "4a", 0.2137, 0.291, 0.0628], ["H", "4a", 0.2429, 0.4785, 0.3073], ["H", "4a", 0.3954, 0.1899, 0.5972], ["H", "4a", 0.4588, 0.21, 0.3064]], "relaxed_in": "r²SCAN", "before_relaxation": {"source": "a calculated one from the Alexandria database", "space_group": "Cc", "cell": {"a": 11.035, "b": 6.162, "c": 11.276, "beta": 112.89}, "sites": [["Na", "4a", 0, 0.1141, 0], ["Na", "4a", 0.0406, 0.3735, 0.2994], ["Na", "4a", 0.217, 0.301, 0.6283], ["Na", "4a", 0.3396, 0.118, 0.9736], ["Cd", "4a", 0.2858, 0.2336, 0.2351], ["H", "4a", 0.0246, 0.2355, 0.474], ["H", "4a", 0.2018, 0.004, 0.7649], ["H", "4a", 0.2136, 0.2922, 0.061], ["H", "4a", 0.2444, 0.4794, 0.3089], ["H", "4a", 0.3964, 0.1916, 0.5975], ["H", "4a", 0.4631, 0.2119, 0.306]]}}, "notes_on_the_results": {"notes": ["DFT reaches this structure both by itself and after a learned potential has taken the relaxation's first steps. No distortion of lower symmetry was looked for, except any that an order of spins or orbitals brings, so the crystal may be unstable against one.", "Through their 4 H, Na1 and Na4 each share corners with 9 Na (Na–H–Na 102 to 129°) and 2 Cd. Through its 4 H, Na2 shares corners with 8 Na (Na–H–Na 103 to 124°) and 2 Cd. Through its 5 H, Na3 shares an edge with 1 Cd, and corners with 10 Na (Na–H–Na 102 to 129°) and 1 Cd. Through its 4 H, Cd shares an edge with 1 Na, and corners with 7 Na.", "No moments survive from a start with parallel spins.", "The band gap is indirect, from a point near k = (0.87, 0.31, −0.15) to Γ. The least direct gap lies at Γ. Here k is in the reciprocal axes of the conventional cell."]}, "run_times": {"relaxation_and_ground_state": ["The learned potential PET-MAD, first guess at the structure, which DFT may not use (22 atoms): 20 s on 4 vCPUs (AMD EPYC).", "r²SCAN single point, 2 runs (22 atoms, spin-polarised): 10 s (24 k-points) and 40 s (30 k-points) on 4 vCPUs.", "r²SCAN single point (22 atoms, 108 k-points): 11 s on 16 vCPUs (Intel Xeon).", "r²SCAN relaxation, 2 runs (22 atoms): 7 s (24 k-points, 3 steps) and 13 s (30 k-points, 5 steps) on 16 vCPUs (Intel Xeon).", "r²SCAN single point with band energies, 2 runs (22 atoms, 24 k-points): 8 s (bands at 78 k-points) and 19 s (bands at 31 k-points) on 16 vCPUs.", "r²SCAN single point with band energies (22 atoms, 24 k-points, bands at 15 k-points): 26 s on 4 vCPUs (Intel Xeon).", "Together these used 22 vCPU-minutes."]}}